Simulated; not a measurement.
{"formula": "TaNb5Sn2", "space_group": "P-4m2", "property": "optical response and colour of a metal", "method": {"name": "r²SCAN", "program": "dft", "known_error": "In our tests on 21 metals, its reflectance near 633 nm missed the measured one by 4 percentage points in the median, but by 19 to 28 in copper, TiN and AuAl₂, and in an earlier test by 38 in VN."}, "notes": ["The spectrum is that of independent particles, without local fields or spin–orbit coupling. The free electrons' damping isn't calculated, but taken as 0.1 eV. The transitions between bands are smeared by 0.1 eV, and their lifetimes, which would smooth peaks and dips, are left out.", "A reflectance is a flat surface's at normal incidence, and the colour is that of its mirror reflection in daylight. They and ε are means over polarisations. The film is free-standing and has that mean ε, and the sunlight is AM1.5G. The sphere is far smaller than the wavelength, and a value for a range is a mean over photon energy.", "The lowest plasmon is taken as the first energy at which ε₁ rises through zero with an ε₂ under 2, or under 5 if that zero is sharp. The strongest peak of energy loss can lie far higher. Over 8 eV ε₁ often grazes zero, so the plasmon can be many eV wide, and another zero could have counted. Its energy hasn't been tested against measurement."], "structure": {"cell": {"a": 5.267, "c": 5.373}, "sites": [["Ta", "1a", 0, 0, 0], ["Nb", "1d", 0, 0, 0.5], ["Nb", "4k", 0.2426, 0.5, 0.2484], ["Sn", "2g", 0, 0.5, 0.7487]], "relaxed_in": "r²SCAN", "starting_structure": "a calculated one from the Open Quantum Materials Database"}, "values": {"unscreened_plasma_energy_of_free_electrons_eV": 3.39, "polarisation_of_plasmon_and_onset": "none, as they are those of the mean ε", "lowest_plasmon_eV": 18.9, "interband_onset_eV": null, "reflectance_percent": {"450 nm": 53, "550 nm": 55, "633 nm": 56, "650 nm": 57}, "permittivity_at_633_nm": {"ε1": 1.7, "ε2": 26}, "interband_ε2": {"0.5 eV": 84, "0.75 eV": 50, "1 eV": 36, "1.25 eV": 34, "1.5 eV": 29, "2 eV": 25, "3 eV": 20, "5 eV": 9.6}, "colour_CIELAB": {"L*": 79, "a*": 1, "b*": 2, "C*": 2}, "sunlight_absorbed_by_an_opaque_piece_percent": 40, "daylight_through_a_10_nm_film_percent": 19, "width_of_hyperbolic_range_eV": 0.0, "absorption_of_a_small_sphere_in_water_um2_per_um3": {"400 to 700 nm": 11, "700 to 1350 nm": 4.5}, "mean_interband_ε2_from_800_to_2500_nm": 43}, "ground_state": {"method": "r²SCAN", "program": "dft", "energy_above_hull_meV_per_atom": 0, "magnetic_order": "none"}, "notes_on_the_results": {"notes": ["The DFT code found the electrons' ground state again for the spectrum, with its own PAW datasets, at the structure that an earlier build had relaxed. The spectrum's ε₁ includes, at each photon energy, the part from the empty bands above those that are summed, and from the atoms' cores where their datasets allow that.", "The mean ε₁ first rises through zero at 1.10 eV, but with an ε₂ of 35 that is too damped to count as a plasmon. The lowest zero that is sharp, or has little loss, is the plasmon at 18.90 eV.", "The mean ε₂ of the transitions between bands is already over 1 at 0.3 eV, the lowest energy that is looked at, so no onset is given. A clear window, in which it stays under 1 just above the plasmon, is looked for only where the plasmon lies under 5 eV.", "At 633 nm, by axis, ε is −0.21 + 28i across c and 5.4 + 22i along c. Depending on the polarisation, it reflects 59% across c and 52% along c, a contrast of 7 points.", "The absorption of a small sphere of it in water has no strong, clear peak between 0.5 and 5 eV, but rises to 55 μm² per μm³ by 5 eV. The sphere's plasmon needs ε₁ near −3.5 and a small ε₂.", "From 1.08 eV to 1.62 eV, ε₁ is negative for one polarisation and positive for another, and that is the widest of several such stretches. But to count as hyperbolic it has to be larger in size than ε₂ in both, and no such range is 0.05 eV wide. Within that stretch it comes nearest at 1.53 eV, where ε is 4.7 + 32i across c and −3.4 + 23i along c."]}, "run_times": {"this_property": ["r²SCAN single point with independent-particle optics (8 atoms, 392 k-points, 75 empty bands, k·p interpolation between 196 of the k-points): 44 s on 16 vCPUs (Intel Xeon)."]}}